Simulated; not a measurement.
{"formula": "La3Pt4Al7", "space_group": "C2/m", "property": "plasma frequency and Fermi velocity", "method": {"name": "r²SCAN", "program": "The DFT code and BoltzTraP2 26.3.1", "known_error": "In our tests on 28 metals, its plasma frequencies missed the measured ones by 13% in the median and were mostly too high, most of all in the magnets Fe and FeSn, at 1.7 and 2.6 times the measured."}, "notes": ["BoltzTraP2 interpolated the bands from 1566 irreducible k-points. The sums over the Fermi surface are at 300 K, without spin–orbit coupling. The plasma frequency is Drude's, unscreened. All electrons are taken to have one mean free path λ, which isn't calculated. Correlations that make electrons heavier are left out."], "values": {"plasma_frequency_eV": 2.95, "rms_fermi_velocity_1e5_m_per_s": 3.68, "resistivity_times_mean_free_path_1e-16_ohm_m2": 22.7, "lowest_plasma_frequency_eV": 2.2, "highest_plasma_frequency_eV": 3.92, "resistivity_times_mean_free_path_along_best_axis_1e-16_ohm_m2": 14.1, "resistivity_times_mean_free_path_along_worst_axis_1e-16_ohm_m2": 36.5}, "structure": {"cell": {"a": 15.973, "b": 4.346, "c": 9.635, "beta": 124.55}, "sites": [["La", "2a", 0, 0, 0], ["La", "4i", 0.3086, 0, 0.3043], ["Pt", "4i", 0.118, 0, 0.8465], ["Pt", "4i", 0.3415, 0, 0.7157], ["Al", "2c", 0, 0, 0.5], ["Al", "4i", 0.1565, 0, 0.426], ["Al", "4i", 0.3198, 0, 0.9761], ["Al", "4i", 0.4957, 0, 0.7066]], "relaxed_in": "r²SCAN", "starting_structure": "a calculated one from the Alexandria database"}, "ground_state": {"method": "r²SCAN", "program": "dft", "energy_above_hull_meV_per_atom": 50, "magnetic_order": "none"}, "notes_on_the_results": {"notes": ["The plasma frequency is 3.92 eV along b, 2.41 at 4° from the normal to the bc plane and 2.20 at 4° from c, with a root mean square of 2.95. On their own k-mesh, these sums have 0.48 states per eV and atom at the Fermi level.", "The resistivity times λ is 14.1 × 10⁻¹⁶ Ω m² along b, 29.7 at 11° from the normal to the bc plane and 36.5 at 11° from c, with a harmonic mean of 22.7."]}, "run_times": {"this_property": ["r²SCAN single point with band energies, 8 runs (14 atoms, 160 k-points): from 15 s (bands at 85 k-points) to 34 s (bands at 783 k-points) on 16 vCPUs (AMD EPYC), summing to 3.5 min.", "BoltzTraP2, band interpolation and Boltzmann transport, 4 runs (14 atoms, 9 bands): from 4 s (85 irreducible k-points) to 15 s (1,566 irreducible k-points) on 4 vCPUs (Intel Xeon), summing to 28 s.", "Together these used 57 vCPU-minutes."]}}